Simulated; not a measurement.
{"formula": "V2O3", "space_group": "P-1", "property": "band gap", "method": {"name": "HSE06, without phonons or spin–orbit coupling", "program": "dft", "known_error": "In our tests on seven magnetic oxides of Ti or V, HSE06's gap was 0.9 to 2.2 eV wider than the measured one."}, "notes": ["Whether the gap is direct is judged in the zone of the magnetic cell, which is twice as large as the crystal's primitive cell and folds its bands.", "HSE06 can hold up moments and open a false gap in a compound that is really a metal, as many with one d electron or a mixed valence are.", "The remaining notes are on the crystal's structure and ground state.", "r²SCAN+U can choose the wrong magnetic order, or give one to a crystal that really has none.", "With a U, an order of the d orbitals can distort a crystal far more than it really does."], "caution": "The crystal's structure or ground state is in some doubt; see the notes after the results.", "values": {"band_gap_eV": 2.36, "gap_type": "indirect", "least_direct_gap_eV": 2.46, "sizes_of_the_largest_moments_within_atomic_spheres_μB": {"V": 1.53}}, "measured": ["Measured on V2O3 (phase not stated): band gap 0.66 eV (low-temperature insulating phase).", "Measured on V2O3 (C2/c): band gap 0.6 eV (at an unstated temperature).", "Measured on V2O3 (monoclinic, antiferromagnetic insulator, C2/c): band gap 0.75 eV (single crystal, optical conductivity).", "Measured on V2O3 (monoclinic, C2/c): optical gap 0.66 eV (low-temperature insulating phase).", "Measured on V2O3 (monoclinic, C2/c): ordered moment 1.2 μB (for V, neutron diffraction).", "Measured on V2O3 (C2/c): ordered moment 1.2 μB (for V, neutron diffraction).", "Measured on V2O3 (phase not stated): ordered moment 1.2 μB (for V, antiferromagnetic insulating phase)."], "structure": {"cell": {"a": 5.074, "b": 5.084, "c": 5.579, "alpha": 90.75, "beta": 116.88, "gamma": 119.15}, "sites": [["V", "1a", 0, 0, 0], ["V", "1g", 0, 0.5, 0.5], ["V", "2i", 0.3848, 0.1937, 0.5726], ["O", "2i", 0.1048, 0.8895, 0.7237], ["O", "2i", 0.1737, 0.7894, 0.275], ["O", "2i", 0.4922, 0.6044, 0.7204]], "relaxed_in": "r²SCAN+U (U = 1 eV on V)", "starting_structure": "a calculated one from the Alexandria database"}, "ground_state": {"method": "r²SCAN+U", "program": "dft", "energy_above_hull_meV_per_atom": 62, "band_gap_eV": 0.99, "magnetic_order": "antiferromagnetic"}, "notes_on_the_results": {"notes": ["The remaining notes are on the crystal's structure and ground state.", "The crystal's relaxation began in space group R-3 with 10 atoms in the primitive cell, and didn't keep that symmetry.", "The crystal lies 62 meV per atom above another structure of this formula, a measured one (COD 1532125) in space group C2/c.", "Against the structure on which the magnetic orders were first compared, the lowest one's relaxation strains the crystal by up to 1.1% and shifts atoms by up to 0.05 Å."]}, "run_times": {"this_property": ["HSE06 single point with band energies (20 atoms, 32 k-points, bands at 2 k-points, spin-polarised): 82 s on 16 vCPUs (Intel Xeon)."]}}